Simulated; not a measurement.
{"formula": "HgZnSe2", "space_group": "Pmn2_1", "property": "Pockels effect", "method": {"name": "r²SCAN perturbation theory for χ⁽²⁾, the Raman tensors and the Born charges, and r²SCAN+rVV10 finite displacements for the vibrations at Γ, in a clamped cell at 0 K and at low optical frequency", "program": "The DFT code, with our own scripts for combining those by Veithen, Gonze and Ghosez's formula", "known_error": "The error of these figures isn't known, since our tests against measurement counted no such run."}, "notes": ["The values leave out spin–orbit coupling."], "caution": "Some of these results are doubtful; see the notes after them.", "values": {"largest_r_pm_per_V": null, "largest_n3r_pm_per_V": null, "largest_n3r_over_the_permittivity_along_the_field_pm_per_V": null}, "structure": {"cell": {"a": 4.126, "b": 7.275, "c": 6.785}, "sites": [["Hg", "2a", 0, 0.0999, 0], ["Zn", "2a", 0, 0.4208, 0.4967], ["Se", "2a", 0, 0.1036, 0.6089], ["Se", "2a", 0, 0.4406, 0.134]], "relaxed_in": "r²SCAN+rVV10", "starting_structure": "a calculated one from the Alexandria database"}, "ground_state": {"method": "r²SCAN+rVV10", "program": "dft", "energy_above_hull_meV_per_atom": 33, "magnetic_order": "none"}, "notes_on_the_results": {"notes": ["This run failed a check, so its figures are only in these notes, as calculated, and aren't given as values. In r²SCAN+rVV10 the least direct gap is only 0.33 eV, under our limit of 0.7 eV, below which a response of third order depends strongly on the gap, and may not be converged.", "The electrons' response keeps r²SCAN's own gap, which is about 0.4 eV on its k-mesh, though a mesh can miss the band edges. The cell is clamped, as above its acoustic resonances, so the part that a piezoelectric strain adds is left out.", "r in pm/V, with its electrons' and its ions' parts in brackets, and x, y and z along a, b and c: r₃₃ = +9.90 (+5.65, +4.25), r₅₁ = −2.76 (−0.02, −2.74), r₁₃ = −2.07 (−0.02, −2.05), r₂₃ = −1.51 (−1.07, −0.44), r₄₂ = −1.29 (−1.15, −0.14), and symmetry gives the rest.", "The largest coefficient for any polarisation of the light and direction of the field is 9.90 pm/V, for light polarised along c and a field along c. The clamped permittivity along that field is 14.5.", "Of that coefficient, taken as positive, the electrons give +5.65 pm/V and the ions +4.25. The ions' largest parts come from the vibrations at 50 cm⁻¹ (+2.74 pm/V, with its kinetic energy 34% on Hg, 33% on Zn and 32% on Se), 150 cm⁻¹ (+0.63 pm/V, with 75% on Se and 18% on Hg) and 29 cm⁻¹ (+0.51 pm/V, with 63% on Hg, 26% on Se and 11% on Zn).", "The electrons' refractive index n at low frequency is 3.025 for light polarised along a, 2.971 along b and 2.860 along c. A field E changes the refractive index n by −n³rE/2.", "The product n³r reaches 232 pm/V, for about the same light and field as r.", "The ratio of n³r to the clamped permittivity along the field reaches 16.0 pm/V, for about the same light and field as r.", "The remaining notes are on the crystal's structure and ground state.", "Another structure of this formula, one from Alexandria in space group I-42d, lies 17 meV per atom below the crystal.", "In r²SCAN+rVV10, a gap as narrow as this crystal's is often half the real one, or less."]}, "run_times": {"this_property": ["r²SCAN DFPT Raman tensors and χ⁽²⁾ with their ground state (8 atoms, 96 k-points, 576-point k-mesh for the density and further k-points of its own for the field's response): 15 min on 16 vCPUs (Intel Xeon).", "r²SCAN+rVV10 finite-difference Γ-point phonons with their ground state (8 atoms, 180 k-points): 72 s on 16 vCPUs (AMD EPYC).", "r²SCAN DFPT permittivity and Born charges with their ground state (8 atoms, 180 k-points, further k-points of its own for the field's response): 52 s on 16 vCPUs (AMD EPYC).", "Together these used 4.5 vCPU-hours."]}}